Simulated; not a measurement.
{"property": "XPS core-level shifts at a defect", "host": "β-Ga₂O₃", "formula": "Ga2O3", "space_group": "C2/m", "defect": "In on a site of Ga next to Zn on a site of Ga", "symbol": "In_Ga–Zn_Ga(-1)", "charge": -1, "series": ["Core-level shifts of In in β-Ga₂O₃", "Core-level shifts of Zn in β-Ga₂O₃", "Core-level shifts of the host's atoms around a guest on a site of Ga next to Zn on a site of Ga in β-Ga₂O₃"], "method": "Every value is calculated by DFT, and not measured, in the plane-wave PAW program VASP 6.6.1. The cell has 170 sites, on a lattice from r²SCAN in our DFT code, with one mean-value k-point, a cutoff of 410 eV, a finer grid for the density than usual and the PAW files Ga_d_GW, In_d, O and Zn. The start is the lowest state of this charge in an earlier search of many sites, shapes and spins, in r²SCAN and HSE06. Its relaxation is in the meta-GGA r²SCAN, as a closed shell. That state's bonds, charges and core levels are used to choose at most three atoms, within 5.5 Å of the defect. On that structure, r²SCAN, the screened hybrid HSE06 and the GGA PBEsol give each one's binding energy as the difference of two total energies (ΔSCF), without and with a whole core hole. Its electron leaves the cell, the valence electrons relax, and the atoms and the other core electrons are held. The hole has no spin, and there is no spin–orbit coupling. Such an energy holds a constant of the PAW file, so only its shift is given, from a reference in the same supercell. Our own code aligns each cell with the perfect one by its far atoms' core levels, and takes out the potential of a charged defect's images, as Kumagai and Oba's point charges (Phys. Rev. B 89, 195205) in the crystal's calculated static permittivity. Bader charges are from critic2, with the smooth valence density summed in the whole density's basins, so they can differ from all-electron ones. The warm-ups start from neutral atoms' density, which in a charged cell draws a harmless warning from VASP's mixer (BRMIX).", "definitions": "A positive shift is to a higher binding energy. It's that between two peaks of one sample, with one Fermi level, in the limit of few defects. A defect that moves the Fermi level also moves all the peaks together, which isn't counted. A charged defect's own potential is counted, with no screening by free carriers or by a nearby defect of the other sign. The initial-state part is from the Kohn–Sham core level in the ground state, and the screening part is the rest, which is negative where the electrons screen the hole better than at the reference. The final state is the one that an SCF with a closed shell reached, and there are no satellites, widths or intensities. Few atoms lie beside a dilute defect, so a shift doesn't show that its peak could be seen. A small v is a vacancy.", "lab_check": "This method missed its lab check, whose mark was a mean miss of 25%. On 36 shifts of a host's atom with one or two known bonds changed, r²SCAN's mean miss was 0.63 eV, or 56% of the measured shifts' mean size (59% in HSE06 and 52% in PBEsol). Of the 34 that were measured at 0.3 eV or more, it gave 33 the right sign and 1 almost no shift, but it gave the smaller shift of Si–H in silicon the wrong sign. All are lines of O, C, Si, Ge or As, so no metal's line was checked, and none was measured at a lone defect in a bulk crystal. They are of the same bond at a surface, at an interface or in a film, where its strain, screening and charge differ. Our shift was too large in 13 of the 14 where our defect was charged (mostly O–H), and too small in 15 of the 22 where it was neutral. On 6 shifts between two forms of a guest, mostly in heavily doped or implanted samples, r²SCAN's mean miss was 2.55 eV (89%), with every sign right. Most of that miss is from two shifts in SiO₂ between forms of opposite charge, which it made about 2.5 times too large.", "known_error": "In our tests in r²SCAN, a cell about twice as large moved 35 shifts at 16 charged defects by a mean 0.02 eV (1.5% of their mean size) and at most 0.08, and 12 shifts at 6 neutral ones by a mean 0.04 eV (6%) and at most 0.15, at a deep defect in silicon. A cutoff of 600 eV with harder PAW files for the light elements moved 20 shifts by a mean 0.01 eV (0.7%). Like atoms' core levels in the perfect cells differ by up to 0.04 eV, and mostly by under 0.01, so a shift of under 0.1 eV means little. Searching 61 defects again, with three times the random moves, found a lower state at 7 of their 183 stable charges (4%).", "lines": [{"line": "In 3d", "atom": "In1", "which": "the defect's own In", "neighbours_in_r²SCAN": "6 O at 2.09 to 2.21 Å", "Bader_charge_in_r²SCAN_e": 1.97, "against": "the line of In_Ga(0) in the same crystal", "shift_eV": {"r²SCAN": -0.45, "HSE06": -0.46, "PBEsol": -0.44}, "agreement_between_methods": "The three methods agree on the sign. They span 0.02 eV, or 4% of their mean size.", "parts_in_r²SCAN_eV": {"initial_state": -0.45, "screening": 0.0}, "alignment_and_images_included_in_r²SCAN_eV": -0.33, "reference_sites_in_r²SCAN": [{"neighbours": "6 O at 2.07 to 2.20 Å", "Bader_charge_e": 1.97}]}, {"line": "Zn 2p", "atom": "Zn2", "which": "the defect's own Zn", "neighbours_in_r²SCAN": "6 O at 1.99 to 2.24 Å", "Bader_charge_in_r²SCAN_e": 1.38, "against": "the line of Zn_Ga(-1) in the same crystal", "shift_eV": {"r²SCAN": 0.03, "HSE06": 0.03, "PBEsol": 0.02}, "agreement_between_methods": "The three methods agree that it's within 0.1 eV of zero. They span 0.01 eV.", "parts_in_r²SCAN_eV": {"initial_state": 0.04, "screening": -0.01}, "alignment_and_images_included_in_r²SCAN_eV": 0.08, "reference_sites_in_r²SCAN": [{"neighbours": "6 O at 2.00 to 2.21 Å", "Bader_charge_e": 1.38}]}, {"line": "O 1s", "atom": "O10", "which": "the O whose bonds the defect changes most, or one of several such, which is on or near a site of its own, 2.1 Å from the nearest part of the defect", "neighbours_in_r²SCAN": "2 Ga at 1.84 to 2.01 Å, 1 In at 2.12 Å and 1 Zn at 2.21 Å", "Bader_charge_in_r²SCAN_e": -1.3, "against": "the line of O on the same kind of site in the perfect crystal", "shift_eV": {"r²SCAN": -0.78, "HSE06": -0.79, "PBEsol": -0.76}, "shift_from_the_mean_line_of_all_its_sites_eV": {"r²SCAN": -0.68, "HSE06": -0.69, "PBEsol": -0.65}, "agreement_between_methods": "The three methods agree on the sign. They span 0.03 eV, or 4% of their mean size.", "parts_in_r²SCAN_eV": {"initial_state": -0.79, "screening": 0.01}, "alignment_and_images_included_in_r²SCAN_eV": -0.26, "reference_sites_in_r²SCAN": [{"is_this_atom's": true, "share": 0.33, "neighbours": "4 Ga at 1.87 to 2.08 Å", "Bader_charge_e": -1.31, "shift_from_the_mean_eV": 0.1}, {"share": 0.33, "neighbours": "3 Ga at 1.84 to 1.94 Å", "Bader_charge_e": -1.3, "shift_from_the_mean_eV": 0.12}, {"share": 0.33, "neighbours": "3 Ga at 1.84 to 1.94 Å", "Bader_charge_e": -1.3, "shift_from_the_mean_eV": -0.22}]}], "structure_in_r²SCAN": {"shape": "One In lies on a 6-fold site of Ga, with 6 O at 2.09 to 2.21 Å. One Zn lies on a 6-fold site of Ga, with 6 O at 1.99 to 2.24 Å. Those two atoms are 3.17 Å apart. The site of Ga that holds In is of kind 2 of 2, which has 6 O at 1.94 to 2.07 Å in the perfect crystal. The site of Ga that holds Zn is of kind 2 of 2, which has 6 O at 1.94 to 2.07 Å in the perfect crystal.", "largest_force_eV_per_Å": 0.02, "nearest_and_most_shifted_atoms": {"columns": "atom, x, y and z (Å from the defect's middle), Bader charge (e), and initial-state shift (eV; Ga 2p, In 3d, O 1s and Zn 2p) from its own site in the perfect crystal, or for one of the defect's own atoms from its reference", "rows": ["In1 -0.857 -0.759 -1.094 +1.97 -0.45", "Zn2 0.858 0.760 1.095 +1.38 +0.04", "O3 2.830 0.751 1.373 -1.29 -0.79", "O4 0.440 2.383 2.221 -1.29 -0.82", "O5 0.418 -0.876 2.217 -1.30 -0.78", "O6 -2.913 -0.774 -1.464 -1.30 -0.44", "O7 -1.088 0.871 0.309 -1.30 -0.73", "O8 -0.439 0.903 -2.322 -1.30 -0.46", "O9 -0.477 -2.445 -2.310 -1.30 -0.44", "O10 1.131 -0.882 -0.360 -1.30 -0.79", "O11 -1.032 -2.417 0.361 -1.31 -0.42", "O12 1.013 2.394 -0.426 -1.30 -0.76", "Ga13 0.863 3.782 1.006 +2.00 -0.51", "Ga14 0.886 -2.300 1.037 +2.00 -0.52", "Ga15 -0.860 2.322 -1.067 +2.00 -0.52", "Ga16 -0.872 -3.859 -1.066 +2.00 -0.33"]}, "references": {"In_Ga(0)": "One In lies on a 6-fold site of Ga, with 6 O at 2.07 to 2.20 Å. The site of Ga that holds In is of kind 2 of 2, which has 6 O at 1.94 to 2.07 Å in the perfect crystal.", "Zn_Ga(-1)": "One Zn lies on a 6-fold site of Ga, with 6 O at 2.00 to 2.21 Å. The site of Ga that holds Zn is of kind 2 of 2, which has 6 O at 1.94 to 2.07 Å in the perfect crystal."}, "primitive_cell_Å": ["0.0000 3.0398 0.0000", "-1.3888 0.0000 5.6410", "6.1283 -1.5199 0.0022"], "supercell_matrix": [[-2, -2, -1], [-4, 1, 0], [1, -1, -2]], "nearest_image_Å": 12.6}, "run_times": ["r²SCAN relaxation in VASP, with core levels and a triplet's single point, 3 runs (170 atoms): 1,558 to 3,805 s each on 16 vCPUs (AMD EPYC, Intel Xeon).", "r²SCAN relaxation of the perfect cell in VASP, with core levels (170 atoms): 1,010 s on 16 vCPUs (AMD EPYC).", "r²SCAN single point in VASP, and its Bader charges in critic2, 4 runs (170 atoms): 614 to 824 s each on 16 vCPUs (AMD EPYC, Intel Xeon).", "r²SCAN single points without a core hole and with each, in VASP, from a semilocal warm-up, 4 runs (170 atoms): 1,236 to 5,009 s each on 16 vCPUs (AMD EPYC, Intel Xeon).", "HSE06 single point without a core hole, in VASP, from a semilocal warm-up, 4 runs (170 atoms): 2,408 to 4,487 s each on 16 vCPUs (AMD EPYC).", "HSE06 single point with a core hole, in VASP, from a semilocal warm-up, 8 runs (170 atoms): 1,971 to 3,266 s each on 16 vCPUs (AMD EPYC, Intel Xeon).", "PBEsol single points without a core hole and with each, in VASP, from a semilocal warm-up, 4 runs (170 atoms): 742 to 797 s each on 16 vCPUs (AMD EPYC).", "PBEsol single point without a core hole, in VASP, from a semilocal warm-up (170 atoms): 371 s on 16 vCPUs (AMD EPYC)."]}